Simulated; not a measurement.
{"formula": "Y3Al3Si2", "space_group": "Cmcm", "property": "optical response and colour of a metal", "method": {"name": "r²SCAN", "program": "dft", "known_error": "In our tests on 21 metals, its reflectance near 633 nm missed the measured one by 4 percentage points in the median, but by 19 to 28 in copper, TiN and AuAl₂, and in an earlier test by 38 in VN."}, "notes": ["The spectrum is that of independent particles, without local fields or spin–orbit coupling. The free electrons' damping isn't calculated, but taken as 0.1 eV. The transitions between bands are smeared by 0.1 eV, and their lifetimes, which would smooth peaks and dips, are left out.", "A reflectance is a flat surface's at normal incidence, and the colour is that of its mirror reflection in daylight. They and ε are means over polarisations. The film is free-standing and has that mean ε, and the sunlight is AM1.5G. The sphere is far smaller than the wavelength, and a value for a range is a mean over photon energy. The dip is the lowest clear local minimum from 390 to 750 nm, and its place is only rough.", "The lowest plasmon is taken as the first energy at which ε₁ rises through zero with an ε₂ under 2, or under 5 if that zero is sharp. The strongest peak of energy loss can lie far higher. Over 8 eV ε₁ often grazes zero, so the plasmon can be many eV wide, and another zero could have counted. Its energy hasn't been tested against measurement."], "values": {"unscreened_plasma_energy_of_free_electrons_eV": 2.97, "polarisation_of_plasmon_and_onset": "none, as they are those of the mean ε", "lowest_plasmon_eV": 14.62, "interband_onset_eV": null, "reflectance_percent": {"450 nm": 51, "550 nm": 51, "633 nm": 53, "650 nm": 52}, "permittivity_at_633_nm": {"ε1": 4.8, "ε2": 23}, "dip_in_reflectance": {"wavelength_nm": 720, "reflectance_percent": 49}, "interband_ε2": {"0.5 eV": 39, "0.75 eV": 33, "1 eV": 28, "1.25 eV": 22, "1.5 eV": 21, "2 eV": 22, "3 eV": 14, "5 eV": 8.6}, "colour_CIELAB": {"L*": 77, "a*": 1, "b*": 1, "C*": 2}, "sunlight_absorbed_by_an_opaque_piece_percent": 47, "daylight_through_a_10_nm_film_percent": 23, "width_of_hyperbolic_range_eV": 0.0, "absorption_of_a_small_sphere_in_water_um2_per_um3": {"400 to 700 nm": 14, "700 to 1350 nm": 5.4}, "mean_interband_ε2_from_800_to_2500_nm": 28}, "structure": {"cell": {"a": 4.057, "b": 10.984, "c": 15.473}, "sites": [["Y", "4c", 0, 0.0794, 0.25], ["Y", "8f", 0, 0.3621, 0.0932], ["Al", "4c", 0, 0.8057, 0.25], ["Al", "8f", 0, 0.076, 0.0575], ["Si", "8f", 0, 0.3415, 0.6212]], "relaxed_in": "r²SCAN", "starting_structure": "a calculated one from the Alexandria database"}, "ground_state": {"method": "r²SCAN", "program": "dft", "energy_above_hull_meV_per_atom": 81, "magnetic_order": "none"}, "notes_on_the_results": {"notes": ["The free electrons' plasma energy is 2.97 eV (3.0 along a, 2.9 along b and 3.0 along c). The mean ε₁ first rises through zero at 0.60 eV, but with an ε₂ of 41 that is too damped to count as a plasmon. The lowest zero that is sharp, or has little loss, is the plasmon at 14.62 eV.", "The mean ε₂ of the transitions between bands is already over 1 at 0.3 eV, the lowest energy that is looked at, so no onset is given. A clear window, in which it stays under 1 just above the plasmon, is looked for only where the plasmon lies under 5 eV.", "At 633 nm, depending on the polarisation, it reflects 54% along a, 51% along b and 53% along c, a contrast of 3 points.", "The absorption of a small sphere of it in water has no strong, clear peak between 0.5 and 5 eV, but rises to 62 μm² per μm³ by 5 eV. The sphere's plasmon needs ε₁ near −3.5 and a small ε₂.", "From 3.12 eV to 3.79 eV, ε₁ is negative for one polarisation and positive for another, and that is the widest of several such stretches. But to count as hyperbolic it has to be larger in size than ε₂ in both, and no such range is 0.05 eV wide. Within that stretch it comes nearest at 3.40 eV, where ε is 2.2 + 12i along a, −1.7 + 12i along b and −0.11 + 14i along c."]}, "run_times": {"this_property": ["r²SCAN single point with independent-particle optics (16 atoms, 192 k-points, 180 bands, k·p interpolation between the k-points): 67 s on 16 vCPUs (Intel Xeon)."]}}